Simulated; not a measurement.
{"formula": "ZrNiZn5", "space_group": "P4/mmm", "property": "relaxed structure and formation energy", "method": {"name": "r²SCAN", "program": "dft", "known_error": "On alloys and other crystals with few anions or none in our tests, it missed measured formation enthalpies by 0.05 eV per atom and volumes by 1.5% on average. Its competing phases and elements may have used any of our builds. Put on one zero, their energies agreed within 0.13 meV per atom in nine of ten, but about one magnetic run in fifty ended in another state."}, "notes": ["A learned potential took the relaxation's first steps, and DFT finished it. No distortion of lower symmetry was looked for, except any that an order of spins or orbitals brings, so the crystal may be unstable against one.", "The hull is built from a list of measured and predicted phases of these elements, in the same method. Most of those were relaxed by a learned potential and then loosely by DFT, which in a few left the potential's cell as it was.", "In our tests the cohesive energies of 22 transition metals missed by 0.4 eV per atom on average, and a compound carries its elements' errors in proportion.", "The states at the Fermi level are averaged over about 0.1 eV.", "A label such as Zn1 counts that element's sites, in the structure's order.", "The formation energy is relative to ω-Zr (lower in r²SCAN than its usual form), ferromagnetic fcc Ni and hcp Zn.", "Our list of phases has no other structure of this formula, so none was compared."], "structure": {"cell": {"a": 4.139, "c": 6.351}, "sites": [["Zr", "1a", 0, 0, 0], ["Ni", "1b", 0, 0, 0.5], ["Zn", "1c", 0.5, 0.5, 0], ["Zn", "4i", 0, 0.5, 0.299]], "relaxed_in": "r²SCAN", "before_relaxation": {"source": "a calculated one from the Alexandria database", "space_group": "P4/mmm", "cell": {"a": 4.212, "c": 6.381}, "sites": [["Zr", "1a", 0, 0, 0], ["Ni", "1b", 0, 0, 0.5], ["Zn", "1c", 0.5, 0.5, 0], ["Zn", "4i", 0, 0.5, 0.2968]]}}, "values": {"formation_energy_eV_per_atom": -0.246, "energy_above_hull_meV_per_atom": 40, "cohesive_energy_eV_per_atom": 2.77, "band_gap_eV": 0.0, "states_at_fermi_level_per_eV_per_atom": 0.37, "unenhanced_sommerfeld_coefficient_mJ_per_K2_per_mol_of_atoms": 0.88, "density_g_per_cm3": 7.28, "volume_Å3_per_atom": 15.55, "magnetic_order": "none", "dimensions_of_bonding": 3, "is_polar": false, "nearest_neighbours_Å": {"Ni–Zn": 2.43, "Zn–Zn": 2.55, "Zr–Zn": 2.81}, "neighbours": {"Zr": "12 Zn (8 at 2.81 and 4 at 2.93 Å) and 2 Ni at 3.18 Å", "Ni": "8 Zn at 2.43 Å and 2 Zr at 3.18 Å", "Zn1": "8 Zn at 2.81 Å and 4 Zr at 2.93 Å [cuboctahedron]", "Zn2": "2 Ni at 2.43 Å, 7 Zn (1 at 2.55, 2 at 2.81 and 4 at 2.93 Å) and 2 Zr at 2.81 Å"}, "lowest_mixture_of_other_formulas": [{"formula": "ZrNi2Zn20", "space_group": "Fd-3m", "share_of_atoms": 0.387, "formation_energy_eV_per_atom": -0.199, "structure_is_from": "the Materials Project"}, {"formula": "ZrNi2Zn3", "space_group": "P6/mmm", "share_of_atoms": 0.328, "formation_energy_eV_per_atom": -0.357, "structure_is_from": "Alexandria"}, {"formula": "ZrZn3", "space_group": "P6_3/mmc", "share_of_atoms": 0.286, "formation_energy_eV_per_atom": -0.322, "structure_is_from": "the Materials Project"}], "energy_above_that_mixture_meV_per_atom": 40}, "notes_on_the_results": {"notes": ["The relaxed crystal is itself among the listed phases, one from Alexandria.", "No lower state came from starting with parallel or opposed spins."]}, "run_times": {"relaxation_and_ground_state": ["The learned potential PET-OMat, first guess at the structure, which DFT may not use (7 atoms): 8 s on 4 vCPUs (AMD EPYC).", "r²SCAN single point, 11 runs: from 4 s (7 atoms, 288 k-points, light settings) to 36 s (14 atoms, 144 k-points, spin-polarised, light settings) on 4 vCPUs, summing to 2.8 min.", "r²SCAN relaxation, 2 runs (7 atoms): 12 s (384 k-points, 5 steps) and 13 s (810 k-points, 4 steps) on 4 vCPUs.", "r²SCAN single point with band energies (7 atoms, 384 k-points, bands at 193 k-points): 10 s on 4 vCPUs (Intel Xeon 6975P-C).", "Together these used 14 vCPU-minutes."]}}